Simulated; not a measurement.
{"formula": "TaF5", "space_group": "Pnma", "property": "orbital make-up of the electronic states", "method": {"name": "r²SCAN+rVV10, with Löwdin's projections of the states", "program": "our DFT code", "known_error": "In our tests on 61 crystals, our DFT code and VASP agreed within 0.05 eV on a centre and 1 point on a share nine times in ten, but another choice of orbitals often changes a share by 10 to 60% of itself, and typically moves a centre by 0.1 eV, or by 0.3 for an early metal's d and 0.7 for a metal's p."}, "notes": ["Our DFT code projects the states on free atoms' orbitals, made orthogonal by Löwdin's method, and our own script averages over energy, so counts and shares are approximate.", "A shell's centre is the mean energy of the middle 80% of its filled states, over all its element's atoms, and its marks are the means around their 10% and 90% points. Its count includes its share of the bonds, so a formally empty shell has one too.", "What a shell has below the lowest energy that is counted, as in the 2s bands of N, O and F, is left out, so its count can be short.", "Energies are from the valence-band top, and states are counted down to −12 eV. A shell may have gaps between its marks, so its centre is a mean and needn't be a level. Weight in a distant band can pull a mark far out, and the centre too.", "The shares of the highest filled and the lowest empty state are means over any states that are degenerate with them. Those within 0.3 eV can differ, since a flatter band nearby can outweigh that state.", "The rest of the states lies in shells that aren't named, such as most elements' outer s, or in no orbital, as between the atoms. Most metals' empty p shells aren't projected on, so their neighbours' counts and shares take in part of that weight.", "These states are calculated without spin–orbit coupling, which would split Ta 5d.", "The remaining notes are on the crystal's structure and ground state.", "The gap of a halide in r²SCAN+rVV10 is typically 25 to 35% too narrow, by our tests."], "caution": "The crystal's structure or ground state is in some doubt; see the notes after the results.", "structure": {"cell": {"a": 5.331, "b": 8.671, "c": 8.018}, "sites": [["Ta", "4c", 0.2348, 0.25, 0.06], ["F", "4c", 0.0502, 0.25, 0.5305], ["F", "4c", 0.0564, 0.25, 0.8659], ["F", "4c", 0.425, 0.25, 0.2898], ["F", "8d", 0.2244, 0.0383, 0.1026]], "relaxed_in": "r²SCAN+rVV10", "starting_structure": "a guess, made by putting other elements into another crystal's structure, and relaxing or resizing it with learned potentials"}, "values": {"filled_shells": {"Ta 5d": {"electrons_per_atom": 2.0, "centre_eV": -2.78, "lower_mark_eV": -4.2, "upper_mark_eV": -1.8}, "F 2p": {"electrons_per_atom": 5.5, "centre_eV": -1.44, "lower_mark_eV": -3.3, "upper_mark_eV": -0.3}}, "shares_within_0.3_eV_of_the_valence_band_top_percent": {"F 2p": 99, "Ta 5d": 1}, "shares_within_0.3_eV_of_the_conduction_band_bottom_percent": {"Ta 5d": 78, "F 2p": 19, "the rest": 3}, "shares_of_the_highest_filled_state_percent": {"F 2p": 99, "Ta 5d": 1, "the rest": 1}, "shares_of_the_lowest_empty_state_percent": {"Ta 5d": 79, "F 2p": 18, "the rest": 3}}, "ground_state": {"method": "r²SCAN+rVV10", "program": "our DFT code", "energy_above_hull_meV_per_atom": 28, "magnetic_order": "none"}, "notes_on_the_results": {"notes": ["The remaining notes are on the crystal's structure and ground state.", "The crystal lies 28 meV per atom above another structure of this formula, a measured one (COD 1528377) in space group C2/m."]}, "run_times": {"this_property": ["Our DFT code, r²SCAN+rVV10 single point with density of states (24 atoms, 45 k-points, 539-point k-mesh for the density of states): 32 s on 16 vCPUs (AMD EPYC)."]}}